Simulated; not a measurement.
{"formula": "CrAsSe", "space_group": "Pca2_1", "property": "band gap and magnetic moments under pressure", "method": {"name": "r²SCAN, from cells of slightly less and more volume with the shape and atoms relaxed, at 0 K", "program": "dft", "known_error": "In our tests of r²SCAN on nine mostly stiff crystals without moments, the gap's dE/d ln V was on average 1.0 eV from the measured one and its dE/dP 7 meV per GPa, though a soft crystal's error per GPa can be many times that, and those tests say nothing of a magnet's slopes."}, "notes": ["The remaining notes are on the crystal's structure and ground state.", "r²SCAN can choose the wrong magnetic order, or give one to a crystal that really has none."], "caution": "The crystal's structure or ground state is in some doubt; see the notes after the results.", "values": {"gap_slope_with_pressure_meV_per_GPa": 36.4, "gap_slope_with_log_volume_eV": -3.26, "least_direct_gap_slope_with_log_volume_eV": -2.9, "log_moment_slope_with_log_volume": 0.49, "hydrostatic_bulk_modulus_GPa": 89.6}, "structure": {"cell": {"a": 6.119, "b": 6.139, "c": 6.113}, "sites": [["Cr", "4a", 0.0022, 0.2479, 0], ["As", "4a", 0.1172, 0.1312, 0.3822], ["Se", "4a", 0.1118, 0.6385, 0.1107]], "relaxed_in": "r²SCAN", "starting_structure": "a calculated one from the Alexandria database"}, "ground_state": {"method": "r²SCAN", "program": "dft", "energy_above_hull_meV_per_atom": 31, "band_gap_eV": 1.11, "magnetic_order": "ferromagnetic"}, "notes_on_the_results": {"notes": ["With 2% less and more volume (steps of 0.02 in ln V), and the shape and atoms relaxed, in the same magnetic order, the pressure changes by +1.88 and −1.71 GPa, which is a bulk modulus of 89.6 GPa. Each 1% of volume changes a by 0.33%, b by 0.33% and c by 0.33%.", "The r²SCAN gap changes by +66 meV when squeezed and by −65 meV when stretched, so dE/d ln V is −3.26 eV and dE/dP is 36.4 meV per GPa.", "The least direct gap changes by +58 meV when squeezed and by −58 meV when stretched, so its dE/d ln V is −2.90 eV and its dE/dP is 32.4 meV per GPa.", "The integral of the spin density's size, which is 1.22 μB per atom, changes by −0.97% when squeezed and by +1.01% when stretched, so d ln m/d ln V is 0.49. The net moment doesn't change.", "The remaining notes are on the crystal's structure and ground state.", "Without a U, the gap in r²SCAN of a compound with moments on an open d shell can be several times too narrow."]}, "run_times": {"this_property": ["r²SCAN relaxation in a fixed cell, 6 runs (12 atoms, 200 k-points, spin-polarised): from 30 s (1 step) to 48 s (4 steps) on 16 vCPUs (AMD EPYC), summing to 4.1 min.", "r²SCAN single point with band energies, 3 runs (12 atoms, 200 k-points, bands at 48 k-points, spin-polarised): 24 to 29 s each on 16 vCPUs, summing to 81 s.", "Together these used 87 vCPU-minutes."]}}